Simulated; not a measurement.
{"formula": "BaCdP", "space_group": "C2/m", "property": "effective masses", "method": {"name": "r²SCAN+rVV10 without spin–orbit coupling or phonons, as the bare bands' conductivity masses, averaged over each edge's carriers at 300 K", "program": "The DFT code and BoltzTraP2 26.3.1", "known_error": "In our tests against HSE06 with spin–orbit coupling, r²SCAN's mean masses were 8% off for the electrons of 12 semiconductors and 13% off for the holes of nine, which were mostly too light."}, "notes": ["A carrier's mass is the harmonic mean over directions.", "The distance to the next band is the least at one k-point, among the states within 0.1 eV of the edge.", "Coordinates of k are in the reciprocal axes of the conventional cell."], "caution": "The crystal's structure or ground state is in some doubt; see the notes after the results.", "structure": {"cell": {"a": 10.971, "b": 4.525, "c": 7.156, "beta": 100.21}, "sites": [["Ba", "4i", 0.1204, 0, 0.2984], ["Cd", "4i", 0.3822, 0, 0.0671], ["P", "4i", 0.1802, 0, 0.7627]], "relaxed_in": "r²SCAN+rVV10", "starting_structure": "a calculated one from the Open Quantum Materials Database"}, "values": {"electron_mass_mₑ": 0.36, "electron_masses_by_direction_mₑ": {"along b": 0.23, "at 2° from [10−1]": 0.32, "at 26° from [101]": 1.3}, "electron_density_of_states_mass_mₑ": 0.45, "effective_density_of_conduction_states_at_300_K_per_cm3": 7.5e+18, "conduction_bottom_at": "zone-boundary point k = (0, 0, 0.5)", "distance_to_the_next_conduction_band_eV": 0.94, "hole_mass_mₑ": 1.5, "hole_masses_by_direction_mₑ": {"at 5° from the normal to the bc plane": 1.0, "along b": 1.5, "at 5° from c": 2.8}, "hole_density_of_states_mass_mₑ": 2.3, "effective_density_of_valence_states_at_300_K_per_cm3": 8.8e+19, "valence_top_at": "near k = (1, 0.11, −0.5)", "distance_to_the_next_valence_band_eV": 0.67}, "ground_state": {"method": "r²SCAN+rVV10", "program": "dft", "energy_above_hull_meV_per_atom": 39, "magnetic_order": "none"}, "notes_on_the_results": {"notes": ["The remaining notes are on the crystal's structure and ground state.", "At its size, the gap in r²SCAN+rVV10 is typically 20 to 40% too narrow, by our tests, and can be under half the real one."]}, "run_times": {"this_property": ["r²SCAN+rVV10 single point with band energies, 2 runs (6 atoms, 162 k-points): 11 s (bands at 1 k-point) and 19 s (bands at 86 k-points) on 4 vCPUs (Intel Xeon).", "r²SCAN+rVV10 single point with band energies, 4 runs (6 atoms, 162 k-points): from 9 s (bands at 273 k-points) to 20 s (bands at 320 k-points) on 16 vCPUs, summing to 55 s.", "BoltzTraP2, band interpolation and Boltzmann transport (6 atoms, 2 bands, 587 irreducible k-points): 6 s on 4 vCPUs (AMD EPYC).", "Together these used 17 vCPU-minutes."]}}